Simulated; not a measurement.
{"formula": "MgNb2Ru3", "space_group": "P4/mmm", "property": "relaxed structure and formation energy", "method": {"name": "r²SCAN", "program": "dft", "known_error": "On alloys and other crystals with few anions or none in our tests, it missed measured formation enthalpies by 0.05 eV per atom and volumes by 1.5% on average. Its competing phases and elements may have used one too. Put on one zero, their energies agreed within 0.13 meV per atom in nine of ten, but about one magnetic run in fifty ended in another state."}, "notes": ["A learned potential took the relaxation's first steps, and DFT finished it. No distortion of lower symmetry was looked for, except any that an order of spins or orbitals brings, so the crystal may be unstable against one.", "The hull is built from a list of measured and predicted phases of these elements, in the same method. Most of those were relaxed by a learned potential and then loosely by DFT, which in a few left the potential's cell as it was.", "In our tests the cohesive energies of 22 transition metals missed by 0.4 eV per atom on average, and a compound carries its elements' errors in proportion.", "The states at the Fermi level are averaged over about 0.1 eV.", "A label such as Ru1 counts that element's sites, in the structure's order.", "The formation energy is relative to hcp Mg, bcc Nb and hcp Ru.", "Our list of phases has no other structure of this formula, so none was compared."], "structure": {"cell": {"a": 3.153, "c": 9.445}, "sites": [["Mg", "1a", 0, 0, 0], ["Nb", "2g", 0, 0, 0.3259], ["Ru", "1d", 0.5, 0.5, 0.5], ["Ru", "2h", 0.5, 0.5, 0.1794]], "relaxed_in": "r²SCAN", "before_relaxation": {"source": "a calculated one from the Open Quantum Materials Database", "space_group": "P4/mmm", "cell": {"a": 3.167, "c": 9.481}, "sites": [["Mg", "1a", 0, 0, 0], ["Nb", "2g", 0, 0, 0.3265], ["Ru", "1d", 0.5, 0.5, 0.5], ["Ru", "2h", 0.5, 0.5, 0.1774]]}}, "values": {"formation_energy_eV_per_atom": -0.361, "energy_above_hull_meV_per_atom": 0, "cohesive_energy_eV_per_atom": 5.94, "band_gap_eV": 0.0, "states_at_fermi_level_per_eV_per_atom": 0.26, "unenhanced_sommerfeld_coefficient_mJ_per_K2_per_mol_of_atoms": 0.62, "density_g_per_cm3": 9.08, "volume_Å3_per_atom": 15.65, "magnetic_order": "none", "dimensions_of_bonding": 3, "is_polar": false, "nearest_neighbours_Å": {"Nb–Ru": 2.62, "Mg–Ru": 2.8}, "neighbours": {"Mg": "8 Ru at 2.80 Å, 2 Nb at 3.08 Å and 4 Mg at 3.15 Å", "Nb": "8 Ru (4 at 2.62 and 4 at 2.77 Å), 1 Mg at 3.08 Å and 5 Nb (4 at 3.15 and 1 at 3.29 Å)", "Ru1": "8 Nb at 2.77 Å and 6 Ru (2 at 3.03 and 4 at 3.15 Å)", "Ru2": "4 Nb at 2.62 Å, 4 Mg at 2.80 Å and 5 Ru (1 at 3.03 and 4 at 3.15 Å)"}, "lowest_mixture_of_other_formulas": [{"formula": "MgNb3Ru4", "space_group": "I4/mmm", "share_of_atoms": 0.667, "formation_energy_eV_per_atom": -0.366, "structure_is_from": "Alexandria"}, {"formula": "MgNbRu2", "space_group": "Fm-3m", "share_of_atoms": 0.333, "formation_energy_eV_per_atom": -0.303, "structure_is_from": "the Materials Project"}], "energy_above_that_mixture_meV_per_atom": -17}, "notes_on_the_results": {"notes": ["The relaxed crystal is itself among the listed phases, one from OQMD.", "No lower state came from starting with parallel or opposed spins.", "Its electrons could fill whole bands, but these overlap the next by at least 0.91 eV."]}, "run_times": {"relaxation_and_ground_state": ["The learned potential PET-MAD, first guess at the structure, which DFT may not use (6 atoms): 11 s on 4 vCPUs (AMD EPYC).", "r²SCAN single point, 12 runs: from 6 s (6 atoms, 324 k-points, light settings) to 26 s (12 atoms, 200 k-points, spin-polarised, light settings) on 4 vCPUs (AMD EPYC), summing to 2.6 min.", "r²SCAN relaxation (6 atoms, 392 k-points, 5 steps): 16 s on 4 vCPUs (AMD EPYC).", "r²SCAN relaxation (6 atoms, 968 k-points, 4 steps): 6 s on 16 vCPUs (AMD EPYC).", "r²SCAN single point with band energies (6 atoms, 486 k-points, bands at 234 k-points): 18 s on 4 vCPUs (AMD EPYC).", "Together these used 15 vCPU-minutes."]}}